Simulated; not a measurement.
{"formula": "CsPbBr3", "space_group": "Pnma", "property": "permittivity and refractive index", "units": {}, "notes": ["The starting structure is a measured one from the Crystallography Open Database, with 20 atoms in the primitive cell.", "A method without structure_from relaxed the crystal itself. Its time sums all of its runs on this crystal, with any search of magnetic orders. A method with structure_from starts from that ground state, whose runs its time leaves out, and so does one with relaxed_again_from, which then relaxes the crystal by its own method. Runs on elements and free atoms, which many crystals share, are mostly left out too. Machines differ, so like runs' times can differ severalfold. K-points are counted before symmetry."], "notes_on_several_methods": [{"methods": ["B3LYP", "HSE06", "HSE06+D3", "HSEsol", "PBE0", "r²SCAN0", "r²SCANh"], "note": "The force constants come from a coarser k-mesh than usual, and are corrected by the change that r²SCAN shows between the two."}], "caution": "Some of these results are doubtful; see the notes after them.", "calculated": {"the local density approximation": [{"method": "LDA", "program": "our DFT code", "structure_from": "LDA", "calculation": "the dielectric response", "qualified_as": {"refractive index": "of the electrons alone, at long wavelengths", "birefringence": "of the electrons alone, at long wavelengths; in size"}, "caution": "Some of these results are doubtful; see the notes after them.", "values": {"static permittivity": 16.0, "electronic permittivity": 4.86, "refractive index": 2.2, "birefringence": 0.112}, "details": {"static permittivity": "a mean over directions, with 17.4 along a, 16 along b and 14.6 along c of the calculated Pnma cell", "electronic permittivity": "a mean over directions, with 4.9 along a, 5.08 along b and 4.59 along c of the calculated Pnma cell", "refractive index": "a mean over directions, with 2.21 along a, 2.25 along b and 2.14 along c of the calculated Pnma cell"}, "vCPU_hours": 1.7, "longest_run": "Our DFT code, LDA DFPT Γ-point phonons, permittivity and Born charges with their ground state (20 atoms, 24 k-points, 800-point k-mesh for the field's response in a reduced basis): 6.3 min on 16 vCPUs (AMD EPYC)", "notes_on_the_results": {"notes": ["Its relaxation moved far from the starting structure, so its bonding may differ from the real crystal's."]}}], "GGAs": [{"method": "BLYP", "program": "our DFT code", "structure_from": "BLYP", "calculation": "the dielectric response", "qualified_as": {"refractive index": "of the electrons alone, at long wavelengths", "birefringence": "of the electrons alone, at long wavelengths; in size"}, "caution": "Some of these results are doubtful; see the notes after them.", "values": {"static permittivity": 75.6, "electronic permittivity": 4.0, "refractive index": 2.0, "birefringence": 0.0153}, "details": {"static permittivity": "a mean over directions, with 88.1 along a, 62.7 along b and 76 along c of the calculated Pnma cell", "electronic permittivity": "a mean over directions, with 4.03 along a, 4.01 along b and 3.97 along c of the calculated Pnma cell", "refractive index": "a mean over directions, with 2.01 along a, 2 along b and 1.99 along c of the calculated Pnma cell"}, "vCPU_hours": 4.0, "longest_run": "Our DFT code, BLYP DFPT Γ-point phonons with their ground state (20 atoms, 72 k-points): 9.1 min on 16 vCPUs (AMD EPYC)"}, {"method": "PBE", "program": "our DFT code", "structure_from": "PBE", "calculation": "the dielectric response", "qualified_as": {"refractive index": "of the electrons alone, at long wavelengths", "birefringence": "of the electrons alone, at long wavelengths; in size"}, "caution": "Some of these results are doubtful; see the notes after them.", "values": {"static permittivity": 28.0, "electronic permittivity": 4.23, "refractive index": 2.06, "birefringence": 0.024}, "details": {"static permittivity": "a mean over directions, with 29.5 along a, 27.4 along b and 27.2 along c of the calculated Pnma cell", "electronic permittivity": "a mean over directions, with 4.25 along a, 4.26 along b and 4.17 along c of the calculated Pnma cell", "refractive index": "a mean over directions, with 2.06 along a, 2.07 along b and 2.04 along c of the calculated Pnma cell"}, "vCPU_hours": 3.5, "longest_run": "Our DFT code, PBE DFPT Γ-point phonons, permittivity and Born charges with their ground state (20 atoms, 24 k-points, 384-point k-mesh for the field's response in a reduced basis): 13 min on 16 vCPUs (AMD EPYC)"}, {"method": "PBEsol", "program": "our DFT code", "structure_from": "PBEsol", "calculation": "the dielectric response", "qualified_as": {"refractive index": "of the electrons alone, at long wavelengths", "birefringence": "of the electrons alone, at long wavelengths; in size"}, "caution": "Some of these results are doubtful; see the notes after them.", "values": {"static permittivity": 18.7, "electronic permittivity": 4.58, "refractive index": 2.14, "birefringence": 0.0478}, "details": {"static permittivity": "a mean over directions, with 19.4 along a, 18.8 along b and 17.8 along c of the calculated Pnma cell", "electronic permittivity": "a mean over directions, with 4.61 along a, 4.66 along b and 4.46 along c of the calculated Pnma cell", "refractive index": "a mean over directions, with 2.15 along a, 2.16 along b and 2.11 along c of the calculated Pnma cell"}, "vCPU_hours": 1.8, "longest_run": "Our DFT code, PBEsol DFPT Γ-point phonons, permittivity and Born charges with their ground state (20 atoms, 24 k-points, 800-point k-mesh for the field's response in a reduced basis): 6.8 min on 16 vCPUs (AMD EPYC)"}, {"method": "revPBE", "program": "our DFT code", "structure_from": "revPBE", "calculation": "the dielectric response", "qualified_as": {"refractive index": "of the electrons alone, at long wavelengths", "birefringence": "of the electrons alone, at long wavelengths; in size"}, "caution": "Some of these results are doubtful; see the notes after them.", "values": {"electronic permittivity": 4.0, "refractive index": 2.0, "birefringence": 0.0112}, "details": {"electronic permittivity": "a mean over directions, with 4.01 along a, 4.02 along b and 3.98 along c of the calculated Pnma cell", "refractive index": "a mean over directions, with 2 along a, 2.01 along b and 1.99 along c of the calculated Pnma cell"}, "vCPU_hours": 2.1, "longest_run": "Our DFT code, revPBE DFPT Γ-point phonons, permittivity and Born charges with their ground state (20 atoms, 24 k-points, 384-point k-mesh for the field's response in a reduced basis): 8.0 min on 16 vCPUs (Intel Xeon)", "notes_on_the_results": {"notes": ["The static permittivity is too unsure to count as a result. A polar vibration, at 17 cm⁻¹, is too near zero to tell whether the crystal would distort, since for such a vibration a real frequency under 20 cm⁻¹ can't be told from an imaginary one."]}}, {"method": "RPBE", "program": "our DFT code", "structure_from": "RPBE", "calculation": "the dielectric response", "qualified_as": {"refractive index": "of the electrons alone, at long wavelengths", "birefringence": "of the electrons alone, at long wavelengths; in size"}, "caution": "Some of these results are doubtful; see the notes after them.", "values": {"electronic permittivity": 3.94, "refractive index": 1.98, "birefringence": 0.00986}, "details": {"electronic permittivity": "a mean over directions, with 3.94 along a, 3.96 along b and 3.92 along c of the calculated Pnma cell", "refractive index": "a mean over directions, with 1.99 along a, 1.99 along b and 1.98 along c of the calculated Pnma cell"}, "vCPU_hours": 5.7, "longest_run": "Our DFT code, RPBE DFPT Γ-point phonons, permittivity and Born charges with their ground state (20 atoms, 24 k-points, 384-point k-mesh for the field's response in a reduced basis): 13 min on 16 vCPUs (Intel Xeon)", "notes_on_the_results": {"notes": ["The static permittivity is too unsure to count as a result. A polar vibration, at 14i cm⁻¹, is too near zero to tell whether the crystal would distort, since for such a vibration a real frequency under 20 cm⁻¹ can't be told from an imaginary one.", "Other imaginary ones lie at 14i, 12i and 11i cm⁻¹, among others."]}}], "GGAs with dispersion forces": [{"method": "PBE+D3", "program": "our DFT code", "structure_from": "PBE+D3", "calculation": "the dielectric response", "qualified_as": {"refractive index": "of the electrons alone, at long wavelengths", "birefringence": "of the electrons alone, at long wavelengths; in size"}, "values": {"static permittivity": 18.5, "electronic permittivity": 4.36, "refractive index": 2.09, "birefringence": 0.044}, "details": {"static permittivity": "a mean over directions, with 19.2 along a, 18.8 along b and 17.5 along c of the calculated Pnma cell", "electronic permittivity": "a mean over directions, with 4.37 along a, 4.44 along b and 4.26 along c of the calculated Pnma cell", "refractive index": "a mean over directions, with 2.09 along a, 2.11 along b and 2.06 along c of the calculated Pnma cell"}, "vCPU_hours": 3.7, "longest_run": "Our DFT code, PBE+D3 DFPT Γ-point phonons, permittivity and Born charges with their ground state (20 atoms, 24 k-points, 800-point k-mesh for the field's response in a reduced basis): 14 min on 16 vCPUs (AMD EPYC)"}, {"method": "revPBE+D3", "program": "our DFT code", "structure_from": "revPBE+D3", "calculation": "the dielectric response", "qualified_as": {"refractive index": "of the electrons alone, at long wavelengths", "birefringence": "of the electrons alone, at long wavelengths; in size"}, "values": {"static permittivity": 19.5, "electronic permittivity": 4.24, "refractive index": 2.06, "birefringence": 0.0335}, "details": {"static permittivity": "a mean over directions, with 19.5 along a, 20.1 along b and 18.8 along c of the calculated Pnma cell", "electronic permittivity": "a mean over directions, with 4.22 along a, 4.32 along b and 4.18 along c of the calculated Pnma cell", "refractive index": "a mean over directions, with 2.05 along a, 2.08 along b and 2.04 along c of the calculated Pnma cell"}, "vCPU_hours": 1.8, "longest_run": "Our DFT code, revPBE+D3 DFPT Γ-point phonons, permittivity and Born charges with their ground state (20 atoms, 24 k-points, 800-point k-mesh for the field's response in a reduced basis): 6.7 min on 16 vCPUs (AMD EPYC)"}], "meta-GGAs": [{"method": "r²SCAN", "program": "our DFT code", "structure_from": "r²SCAN+rVV10", "calculation": "the dielectric response", "qualified_as": {"refractive index": "of the electrons alone, at long wavelengths", "birefringence": "of the electrons alone, at long wavelengths; in size"}, "values": {"electronic permittivity": 4.09, "refractive index": 2.02, "birefringence": 0.0626}, "details": {"electronic permittivity": "a mean over directions, with 4.11 along a, 4.21 along b and 3.95 along c of the calculated Pnma cell", "refractive index": "a mean over directions, with 2.03 along a, 2.05 along b and 1.99 along c of the calculated Pnma cell"}, "vCPU_hours": 4.6, "longest_run": "Our DFT code, r²SCAN+rVV10 finite-difference Γ-point phonons with their ground state (20 atoms, 24 k-points): 12 min on 16 vCPUs (AMD EPYC)", "time_is_shared_with": ["r²SCAN+rVV10"]}, {"method": "r²SCAN", "program": "our DFT code", "structure_from": "r²SCAN", "calculation": "the dielectric response", "qualified_as": {"refractive index": "of the electrons alone, at long wavelengths", "birefringence": "of the electrons alone, at long wavelengths; in size"}, "values": {"static permittivity": 21.3, "electronic permittivity": 4.0, "refractive index": 2.0, "birefringence": 0.0373}, "details": {"static permittivity": "a mean over directions, with 22.3 along a, 21.2 along b and 20.3 along c of the calculated Pnma cell", "electronic permittivity": "a mean over directions, with 4.02 along a, 4.07 along b and 3.92 along c of the calculated Pnma cell", "refractive index": "a mean over directions, with 2 along a, 2.02 along b and 1.98 along c of the calculated Pnma cell"}, "vCPU_hours": 6.1, "longest_run": "Our DFT code, r²SCAN DFPT Γ-point phonons, permittivity and Born charges with their ground state (20 atoms, 24 k-points, 600-point k-mesh for the field's response in a reduced basis): 23 min on 16 vCPUs (Intel Xeon)"}, {"method": "r²SCAN", "program": "our DFT code", "structure_from": "r²SCAN+D4", "calculation": "the dielectric response", "qualified_as": {"refractive index": "of the electrons alone, at long wavelengths", "birefringence": "of the electrons alone, at long wavelengths; in size"}, "values": {"electronic permittivity": 4.04, "refractive index": 2.01, "birefringence": 0.045}, "details": {"electronic permittivity": "a mean over directions, with 4.05 along a, 4.12 along b and 3.94 along c of the calculated Pnma cell", "refractive index": "a mean over directions, with 2.01 along a, 2.03 along b and 1.98 along c of the calculated Pnma cell"}, "vCPU_hours": 4.0, "longest_run": "Our DFT code, r²SCAN DFPT permittivity and Born charges with their ground state (20 atoms, 24 k-points, 600-point k-mesh for the field's response in a reduced basis): 11 min on 16 vCPUs (Intel Xeon)", "time_is_shared_with": ["r²SCAN+D4"]}, {"method": "r²SCAN+D3", "program": "our DFT code", "structure_from": "r²SCAN+D3", "calculation": "the dielectric response", "qualified_as": {"refractive index": "of the electrons alone, at long wavelengths", "birefringence": "of the electrons alone, at long wavelengths; in size"}, "values": {"static permittivity": 18.4, "electronic permittivity": 4.06, "refractive index": 2.01, "birefringence": 0.0496}, "details": {"static permittivity": "a mean over directions, with 19.5 along a, 18.5 along b and 17.2 along c of the calculated Pnma cell", "electronic permittivity": "a mean over directions, with 4.07 along a, 4.15 along b and 3.95 along c of the calculated Pnma cell", "refractive index": "a mean over directions, with 2.02 along a, 2.04 along b and 1.99 along c of the calculated Pnma cell"}, "vCPU_hours": 2.9, "longest_run": "Our DFT code, r²SCAN+D3 DFPT Γ-point phonons, permittivity and Born charges with their ground state (20 atoms, 24 k-points, 600-point k-mesh for the field's response in a reduced basis): 11 min on 16 vCPUs (AMD EPYC)"}, {"method": "r²SCAN+D4", "program": "our DFT code", "structure_from": "r²SCAN+D4", "calculation": "the dielectric response", "values": {"static permittivity": 19.3}, "details": {"static permittivity": "a mean over directions, with 20.3 along a, 19.3 along b and 18.2 along c of the calculated Pnma cell"}, "vCPU_hours": 4.0, "longest_run": "Our DFT code, r²SCAN DFPT permittivity and Born charges with their ground state (20 atoms, 24 k-points, 600-point k-mesh for the field's response in a reduced basis): 11 min on 16 vCPUs (Intel Xeon)", "time_is_shared_with": ["r²SCAN"]}, {"method": "r²SCAN+rVV10", "program": "our DFT code", "structure_from": "r²SCAN+rVV10", "calculation": "the dielectric response", "values": {"static permittivity": 17.1}, "details": {"static permittivity": "a mean over directions, with 18.2 along a, 17.3 along b and 15.7 along c of the calculated Pnma cell"}, "vCPU_hours": 4.6, "longest_run": "Our DFT code, r²SCAN+rVV10 finite-difference Γ-point phonons with their ground state (20 atoms, 24 k-points): 12 min on 16 vCPUs (AMD EPYC)", "time_is_shared_with": ["r²SCAN"]}, {"method": "r²SCAN+rVV10", "program": "VASP 6.6.1", "structure_from": "r²SCAN+rVV10", "calculation": "the dielectric response", "qualified_as": {"refractive index": "of the electrons alone, at long wavelengths", "birefringence": "of the electrons alone, at long wavelengths; in size"}, "notes": ["VASP calculated the response to a field from finite fields, and the vibrations at Γ from displacements in r²SCAN+rVV10, for the crystal as our DFT code relaxed it."], "values": {"static permittivity": 16.6, "electronic permittivity": 4.11, "refractive index": 2.03, "birefringence": 0.0582}, "details": {"static permittivity": "a mean over directions, with 17.7 along a, 16.9 along b and 15.3 along c of the calculated Pnma cell", "electronic permittivity": "a mean over directions, with 4.13 along a, 4.21 along b and 3.98 along c of the calculated Pnma cell", "refractive index": "a mean over directions, with 2.03 along a, 2.05 along b and 1.99 along c of the calculated Pnma cell"}}], "hybrid functionals": [{"method": "B3LYP", "program": "our DFT code", "structure_from": "B3LYP", "calculation": "the dielectric response", "qualified_as": {"refractive index": "of the electrons alone, at long wavelengths", "birefringence": "of the electrons alone, at long wavelengths; in size"}, "caution": "Some of these results are doubtful; see the notes after them.", "values": {"electronic permittivity": 3.7, "refractive index": 1.92, "birefringence": 0.0154}, "details": {"electronic permittivity": "a mean over directions, with 3.71 along a, 3.72 along b and 3.66 along c of the calculated Pnma cell", "refractive index": "a mean over directions, with 1.93 along a, 1.93 along b and 1.91 along c of the calculated Pnma cell"}, "vCPU_hours": 24, "longest_run": "Our DFT code, B3LYP DFPT Γ-point phonons with their ground state (20 atoms, 4 k-points): 17 min on 32 vCPUs (AMD EPYC)", "notes_on_the_results": {"notes": ["The static permittivity is too unsure to count as a result. It rests on a soft polar vibration, at about 25 cm⁻¹, which may need a finer k-mesh than this calculation has."]}}, {"method": "HSE06", "program": "our DFT code", "structure_from": "HSE06", "calculation": "the dielectric response", "qualified_as": {"refractive index": "of the electrons alone, at long wavelengths", "birefringence": "of the electrons alone, at long wavelengths; in size"}, "caution": "Some of these results are doubtful; see the notes after them.", "values": {"static permittivity": 31.0, "electronic permittivity": 3.84, "refractive index": 1.96, "birefringence": 0.0216}, "details": {"static permittivity": "a mean over directions, with 33.2 along a, 29.4 along b and 30.4 along c of the calculated Pnma cell", "electronic permittivity": "a mean over directions, with 3.85 along a, 3.87 along b and 3.78 along c of the calculated Pnma cell", "refractive index": "a mean over directions, with 1.96 along a, 1.97 along b and 1.95 along c of the calculated Pnma cell"}, "vCPU_hours": 27, "longest_run": "Our DFT code, HSE06 DFPT permittivity and Born charges with their ground state (20 atoms, 8 k-points): 23 min on 32 vCPUs (AMD EPYC)"}, {"method": "HSE06+D3", "program": "our DFT code", "structure_from": "HSE06+D3", "calculation": "the dielectric response", "qualified_as": {"refractive index": "of the electrons alone, at long wavelengths", "birefringence": "of the electrons alone, at long wavelengths; in size"}, "caution": "Some of these results are doubtful; see the notes after them.", "values": {"static permittivity": 17.6, "electronic permittivity": 4.0, "refractive index": 2.0, "birefringence": 0.0518}, "details": {"static permittivity": "a mean over directions, with 18.5 along a, 18 along b and 16.2 along c of the calculated Pnma cell", "electronic permittivity": "a mean over directions, with 4.02 along a, 4.1 along b and 3.89 along c of the calculated Pnma cell", "refractive index": "a mean over directions, with 2.01 along a, 2.02 along b and 1.97 along c of the calculated Pnma cell"}, "vCPU_hours": 40, "longest_run": "Our DFT code, HSE06+D3 DFPT Γ-point phonons with their ground state (20 atoms, 8 k-points): 51 min on 32 vCPUs (Intel Xeon)"}, {"method": "HSEsol", "program": "our DFT code", "structure_from": "HSEsol", "calculation": "the dielectric response", "qualified_as": {"refractive index": "of the electrons alone, at long wavelengths", "birefringence": "of the electrons alone, at long wavelengths; in size"}, "caution": "Some of these results are doubtful; see the notes after them.", "values": {"static permittivity": 21.0, "electronic permittivity": 4.05, "refractive index": 2.01, "birefringence": 0.035}, "details": {"static permittivity": "a mean over directions, with 22 along a, 20.8 along b and 20.2 along c of the calculated Pnma cell", "electronic permittivity": "a mean over directions, with 4.08 along a, 4.11 along b and 3.97 along c of the calculated Pnma cell", "refractive index": "a mean over directions, with 2.02 along a, 2.03 along b and 1.99 along c of the calculated Pnma cell"}, "vCPU_hours": 23, "longest_run": "Our DFT code, HSEsol DFPT permittivity and Born charges with their ground state (20 atoms, 8 k-points): 18 min on 32 vCPUs (AMD EPYC)"}, {"method": "PBE0", "program": "our DFT code", "structure_from": "PBE0", "calculation": "the dielectric response", "qualified_as": {"refractive index": "of the electrons alone, at long wavelengths", "birefringence": "of the electrons alone, at long wavelengths; in size"}, "caution": "Some of these results are doubtful; see the notes after them.", "values": {"static permittivity": 31.7, "electronic permittivity": 3.81, "refractive index": 1.95, "birefringence": 0.0246}, "details": {"static permittivity": "a mean over directions, with 34.2 along a, 30 along b and 30.8 along c of the calculated Pnma cell", "electronic permittivity": "a mean over directions, with 3.83 along a, 3.85 along b and 3.76 along c of the calculated Pnma cell", "refractive index": "a mean over directions, with 1.96 along a, 1.96 along b and 1.94 along c of the calculated Pnma cell"}, "vCPU_hours": 18, "longest_run": "Our DFT code, PBE0 DFPT Γ-point phonons with their ground state (20 atoms, 4 k-points): 17 min on 32 vCPUs (AMD EPYC)"}, {"method": "r²SCAN+rVV10 with independent particles and HSE06's gap", "program": "our DFT code", "structure_from": "r²SCAN+rVV10", "calculation": "an absorption spectrum", "qualified_as": {"electronic permittivity": "a mean over directions"}, "values": {"electronic permittivity": 4.18}, "vCPU_hours": 2.0, "longest_run": "Our DFT code, r²SCAN+rVV10 single point with independent-particle optics (20 atoms, 24 k-points, 131 empty bands): 8.7 min on 4 vCPUs (AMD EPYC)", "time_is_shared_with": ["r²SCAN+rVV10 with independent particles and HSE06's gap, at 589 nm", "r²SCAN+rVV10 with independent particles and HSE06's gap, at long wavelengths"]}, {"method": "r²SCAN+rVV10 with independent particles and HSE06's gap, at 589 nm", "program": "our DFT code", "structure_from": "r²SCAN+rVV10", "calculation": "an absorption spectrum", "qualified_as": {"refractive index": "a mean over directions", "birefringence": "in size"}, "values": {"refractive index": 2.18, "birefringence": 0.0653}, "vCPU_hours": 2.0, "longest_run": "Our DFT code, r²SCAN+rVV10 single point with independent-particle optics (20 atoms, 24 k-points, 131 empty bands): 8.7 min on 4 vCPUs (AMD EPYC)", "time_is_shared_with": ["r²SCAN+rVV10 with independent particles and HSE06's gap", "r²SCAN+rVV10 with independent particles and HSE06's gap, at long wavelengths"]}, {"method": "r²SCAN+rVV10 with independent particles and HSE06's gap, at long wavelengths", "program": "our DFT code", "structure_from": "r²SCAN+rVV10", "calculation": "an absorption spectrum", "qualified_as": {"refractive index": "a mean over directions", "birefringence": "in size"}, "values": {"refractive index": 2.04, "birefringence": 0.0444}, "vCPU_hours": 2.0, "longest_run": "Our DFT code, r²SCAN+rVV10 single point with independent-particle optics (20 atoms, 24 k-points, 131 empty bands): 8.7 min on 4 vCPUs (AMD EPYC)", "time_is_shared_with": ["r²SCAN+rVV10 with independent particles and HSE06's gap", "r²SCAN+rVV10 with independent particles and HSE06's gap, at 589 nm"]}, {"method": "r²SCAN0", "program": "our DFT code", "structure_from": "r²SCAN0", "calculation": "the dielectric response", "qualified_as": {"refractive index": "of the electrons alone, at long wavelengths", "birefringence": "of the electrons alone, at long wavelengths; in size"}, "caution": "Some of these results are doubtful; see the notes after them.", "values": {"static permittivity": 25.4, "electronic permittivity": 3.75, "refractive index": 1.94, "birefringence": 0.0323}, "details": {"static permittivity": "a mean over directions, with 27 along a, 24.9 along b and 24.4 along c of the calculated Pnma cell", "electronic permittivity": "a mean over directions, with 3.76 along a, 3.81 along b and 3.68 along c of the calculated Pnma cell", "refractive index": "a mean over directions, with 1.94 along a, 1.95 along b and 1.92 along c of the calculated Pnma cell"}, "vCPU_hours": 35, "longest_run": "Our DFT code, r²SCAN0 DFPT Γ-point phonons with their ground state (20 atoms, 4 k-points): 40 min on 32 vCPUs (AMD EPYC)"}, {"method": "r²SCANh", "program": "our DFT code", "structure_from": "r²SCANh", "calculation": "the dielectric response", "qualified_as": {"refractive index": "of the electrons alone, at long wavelengths", "birefringence": "of the electrons alone, at long wavelengths; in size"}, "caution": "Some of these results are doubtful; see the notes after them.", "values": {"static permittivity": 23.2, "electronic permittivity": 3.86, "refractive index": 1.97, "birefringence": 0.0338}, "details": {"static permittivity": "a mean over directions, with 24.5 along a, 23 along b and 22.2 along c of the calculated Pnma cell", "electronic permittivity": "a mean over directions, with 3.88 along a, 3.92 along b and 3.79 along c of the calculated Pnma cell", "refractive index": "a mean over directions, with 1.97 along a, 1.98 along b and 1.95 along c of the calculated Pnma cell"}, "vCPU_hours": 48, "longest_run": "Our DFT code, r²SCANh DFPT permittivity and Born charges with their ground state (20 atoms, 8 k-points): 49 min on 32 vCPUs (Intel Xeon)"}]}, "notes_on_the_results": {"notes_on_several_methods": [{"methods": ["BLYP", "PBE", "PBEsol", "HSE06"], "note": "The lowest frequency is too near zero to tell whether the crystal would distort, since for such a vibration a real one under 20 cm⁻¹ can't be told from an imaginary one."}, {"methods": ["B3LYP", "HSE06", "HSE06+D3", "HSEsol", "PBE0", "r²SCAN0", "r²SCANh"], "note": "The field's k-mesh was a little too coarse. So the response is corrected by two thirds of the change that r²SCAN shows from that mesh to a converged one, since HSE06's electronic permittivity changed by about that share in our tests."}]}}